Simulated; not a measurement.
{"formula": "Ca3Cu6Si2", "space_group": "Im-3m", "property": "magnetic ground state among collinear orders", "method": {"name": "r²SCAN", "program": "dft", "known_error": "On metals with no moment on V to Ni or in an f shell in our tests, it told rightly whether a magnet has a net moment or is an antiferromagnet in 4 of 7, gave moments to 7 of 18 that have no magnetic order, and made weak magnets' moments several times too large. Its competing phases and elements may have used any of our builds. Put on one zero, their energies agreed within 0.13 meV per atom in nine of ten, but about one magnetic run in fifty ended in another state."}, "notes": ["The moments are spins alone, and a site's is that within a sphere whose radius is about 0.4 of its atom's shortest bond."], "caution": "Some of these results are doubtful; see the notes after them.", "structure": {"cell": {"a": 8.999}, "sites": [["Ca", "12e", 0.2814, 0, 0], ["Cu", "24h", 0, 0.3287, 0.3287], ["Si", "8c", 0.25, 0.25, 0.25]], "relaxed_in": "r²SCAN", "starting_structure": "a calculated one from the Alexandria database"}, "values": {"magnetic_order": "antiferromagnetic", "kind_of_order_is_decided_in_this_method": true, "net_moment_μB_per_formula_unit": 0.0, "site_moments_μB": {"Ca": [0.03, -0.03]}, "list_of_orders": [{"order": "the ground state's order (spins opposed in none of the Ca–Ca pairs at 3.94 Å and all at 5.29 Å)", "energy_meV_per_magnetic_atom": -2.7}, {"order": "spins opposed in 2/3 of the Ca–Ca pairs at 3.94 Å and half at 5.29 Å", "energy_meV_per_magnetic_atom": -1.1}, {"order": "parallel spins", "energy_meV_per_magnetic_atom": 0}]}, "ground_state": {"method": "r²SCAN", "program": "dft", "energy_above_hull_meV_per_atom": 22}, "notes_on_the_results": {"notes": ["By their coarse meshes of k-points, the list's energies can be several meV off.", "Spins are parallel out to 5.06 Å, and opposed in all of the Ca–Ca pairs at 5.29 Å and in all at 6.39 Å. Each spin is spread over several atoms or lies between them. The spin density's absolute value adds up to 0.48 μB per formula unit, and the moments within atomic spheres, without their signs, to 0.10. The state that counts as parallel spins has a net moment of 0.44 μB per formula unit. DFT often gives a metal weak moments that the real one lacks, so this one's may not be real.", "This is the lowest state found from 11 collinear starts. The list's distances and energies, per Ca, are from rougher runs with fewer k-points, on the structure relaxed from parallel spins. With the full k-points, and relaxed only where that promised a gain, this state lies 2.0 meV per Ca below parallel spins. Relaxing this order promised next to no gain, so its structure is the one to which the parallel start relaxed. Most of the moment lies outside the spheres of the atoms that count as magnetic, so these energies aren't couplings between those atoms' spins. The list leaves out the starts that lost their opposed spins, or that were compared only on other k-points. On the structure relaxed from parallel spins, this order lies 2.0 meV per Ca below them with the full k-points, and 2.1 below them with a finer mesh."]}}